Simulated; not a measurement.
{"formula": "GdPtSb", "space_group": "F-43m", "property": "magnetic ground state among collinear orders", "method": {"name": "r²SCAN", "program": "dft", "known_error": "On compounds whose moments are Gd's in our tests, it told rightly whether a magnet has a net moment or is an antiferromagnet in 74 of 88, and gave a net moment to 14 of the 68 antiferromagnets. Its competing phases and elements may have used one too. Put on one zero, their energies agreed within 0.13 meV per atom in nine of ten, but about one magnetic run in fifty ended in another state."}, "notes": ["The moments are spins alone, and a site's is that within a sphere whose radius is about 0.4 of its atom's shortest bond.", "The values with spin–orbit coupling rest on a further run, with no atom moved and the spins started along c. All the others leave it out.", "The ground state's two gaps alone don't show whether spin–orbit coupling has inverted the bands.", "With spin–orbit coupling a gap in r²SCAN is usually too narrow, unless the bands are inverted, so it needn't be nearer the real one than the gap without."], "caution": "Some of these results are doubtful; see the notes after them.", "values": {"magnetic_order": "antiferromagnetic", "kind_of_order_is_decided_in_this_method": true, "net_moment_μB_per_formula_unit": 0.0, "site_moments_μB": {"Gd": [7.04, -7.04], "Pt": [0.03, -0.03]}, "with_spin_orbit": {"sizes_of_spin_moments_μB": {"Gd": 7.01}}, "without_it_on_the_same_k_points": {"sizes_of_spin_moments_μB": {"Gd": 7.04}}, "list_of_orders": [{"order": "the ground state's order (spins opposed in half of the Gd–Gd pairs at 4.69 Å and all at 6.63 Å)", "energy_meV_per_magnetic_atom": -5.7}, {"order": "spins opposed in 2/3 of the Gd–Gd pairs at 4.69 Å and 1/3 at 6.63 Å", "energy_meV_per_magnetic_atom": -3.8}, {"order": "spins opposed in 2/3 of the Gd–Gd pairs at 4.69 Å and none at 6.63 Å", "energy_meV_per_magnetic_atom": -3.1}, {"order": "parallel spins", "energy_meV_per_magnetic_atom": 0}]}, "structure": {"cell": {"a": 6.629}, "sites": [["Gd", "4a", 0, 0, 0], ["Pt", "4c", 0.25, 0.25, 0.25], ["Sb", "4b", 0.5, 0.5, 0.5]], "relaxed_in": "r²SCAN", "starting_structure": "a calculated one from the Materials Project"}, "ground_state": {"method": "r²SCAN", "program": "dft", "energy_above_hull_meV_per_atom": 0}, "notes_on_the_results": {"notes": ["By their coarse meshes of k-points, the list's energies can be several meV off.", "Learned potentials relaxed some other structures of this formula and put them higher, and DFT didn't calculate them, so one may still be lower.", "Spins are opposed in half of the Gd–Gd pairs at 4.69 Å and in all at 6.63 Å. The spins form alternating (111) layers, 3.8 Å apart.", "This is the lowest state found from four collinear starts. The list's distances and energies, per Gd, are from rougher runs with fewer k-points, on the structure relaxed from parallel spins. With the full k-points, and relaxed only where that promised a gain, this state lies 5.8 meV per Gd below parallel spins. Relaxing this order promised next to no gain, so its structure is the one to which the parallel start relaxed.", "Without spin–orbit coupling, a narrow gap in r²SCAN of a compound of Sb, Te, Hg or Tl can be too wide as well as too narrow."]}}